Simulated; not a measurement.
{"formula": "CsCrP2Se5S2", "space_group": "C2", "property": "effective masses", "method": {"name": "r²SCAN+rVV10 without spin–orbit coupling or phonons, as the bare bands' conductivity masses, averaged over each edge's carriers at 300 K", "program": "The DFT code and BoltzTraP2 26.3.1"}, "notes": ["A carrier's mass is the harmonic mean over directions.", "The distance to the next band is the least at one k-point, among the states within 0.1 eV of the edge.", "The moments are held in their order, which a real crystal may have lost at 300 K. Another order, even of nearly the same energy, can halve or double a heavy mass.", "Values are capped at 50 mₑ. A heavier mass is only rough, and the interpolation's noise can make it far too light.", "The remaining notes are on the crystal's structure and ground state.", "Without a U, the gap in r²SCAN+rVV10 of a compound with moments on an open d shell can be several times too narrow.", "r²SCAN+rVV10 can choose the wrong magnetic order, or give one to a crystal that really has none."], "caution": "Some of these results are doubtful; see the notes after them.", "structure": {"cell": {"a": 9.039, "b": 9.729, "c": 6.946, "beta": 99.29}, "sites": [["Cs", "2a", 0, 0, 0], ["Cr", "2b", 0, 0.5807, 0.5], ["P", "4c", 0.2013, 0.2395, 0.5767], ["Se", "2b", 0, 0.0944, 0.5], ["Se", "4c", 0.1472, 0.6118, 0.2197], ["Se", "4c", 0.1824, 0.7581, 0.6749], ["S", "4c", 0.1452, 0.4115, 0.7099]], "relaxed_in": "r²SCAN+rVV10", "starting_structure": "a calculated one from the Open Quantum Materials Database"}, "values": {"electron_mass_mₑ": 4.2, "electron_masses_by_direction_mₑ": {"along b": 3.0, "at 7° from [10−1]": 3.9, "at 8° from [101]": 7.4}, "electron_density_of_states_mass_mₑ": 6.3, "effective_density_of_conduction_states_at_300_K_per_cm3": 4e+20, "distance_to_the_next_conduction_band_of_its_spin_eV": 0.01, "hole_mass_mₑ": 2.4, "hole_masses_by_direction_mₑ": {"at 3° from [101]": 0.91, "at 18° from [10−1]": 6.6, "along b": "over 50"}, "hole_density_of_states_mass_mₑ": 4.0, "effective_density_of_valence_states_at_300_K_per_cm3": 2e+20, "distance_to_the_next_valence_band_of_its_spin_eV": 0.1}, "ground_state": {"method": "r²SCAN+rVV10", "program": "dft", "energy_above_hull_meV_per_atom": 0, "magnetic_order": "antiferromagnetic"}, "notes_on_the_results": {"notes": ["Holes: 0.91 mₑ at 3° from [101], 6.59 at 18° from [10−1] and 75 along b, with a harmonic mean of 2.37. Their density-of-states mass, with all bands and valleys, is 4.00 mₑ. At the edge's own wavevector, the next band of its spin lies 0.18 eV lower. Among the states within 0.1 eV of the edge, that vertical distance falls to about 0.10 eV.", "The magnetic cell is twice as large as the crystal's primitive cell. That folds the bands, so the next band can be the same one, brought from another wavevector."], "on_the_method": {"known_error": "We have no test on magnets or on bands as narrow as its electrons', whose masses depend strongly on the functional, and whose real carriers often hop as small polarons."}}, "run_times": {"this_property": ["r²SCAN+rVV10 single point with band energies, 6 runs (22 atoms, 64 k-points, spin-polarised): from 17 s (bands at 2 k-points) to 4.8 min (bands at 320 k-points) on 16 vCPUs, summing to 12 min.", "BoltzTraP2, band interpolation and Boltzmann transport (22 atoms, 20 bands, 479 irreducible k-points): 7 s on 4 vCPUs (AMD EPYC).", "Together these used 3.2 vCPU-hours."]}}